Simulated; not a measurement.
{"material": "amorphous SiO₂/largely crystalline HfO₂ with an oxide layer of 50% Mo and 50% P", "family": "dipole layers between amorphous silica and largely crystalline hafnia", "design": {"dopant": "Mo", "codopant": "P", "share": 50}, "added_cations_1e14_per_cm2": {"Mo": 3.63, "P": 3.63}, "method": "Learned potentials made this structure. NEP89 quenched the two films, and PET-MAD relaxed them, and then, with every mass set to 25 u, melted the middle of the stack at 5000 K, held it at 3200 K for 4.5 ps, cooled it to 1400 K in 9 ps and then to 100 K, and relaxed it. r²SCAN at 500 eV (PAW, Γ point, dipole correction) then relaxed it for up to 12 steps, towards 0.12 eV/Å. Atoms tagged 0 stayed where the potentials put them, and those tagged 2 moved as one body. The undoped stacks' and crystalline oxides' values were calculated beforehand in the DFT code, with the same PAW files. A threshold shift is the vacuum step of a blank, which is the same stack with a layer of HfO₂, less this stack's. In trials with P alone, no chain of bonds joined the silica to the hafnia in 3 of 16 cells. The shift of such a cell is that of two separate faces with the oxide between them, and not of a bonded gate stack.", "check_against_measurements": "This method missed its check: for six elements, differences between mean shifts were 0.32 V off, where 0.25 was allowed and predicting no change gives 0.44. That supports a large change's direction, and not its size. The other quantities are unchecked. No measured shift was compared for Mo. No measured shift was compared for P.", "limits": "There is no silicon channel, gate metal or fixed charge, and the layer was put at the interface by hand. The potentials have no explicit long-range electrostatics. PET-MAD's energies favour large dipoles more than r²SCAN's do, so it probably exaggerates differences between layers. The slab's free faces can set its gap. The melt's height is fixed by an assumed volume for each oxide, which the added thickness mostly repeats.", "note": "This is one small glass. Its step scatters from glass to glass by 0.6 to 1.2 V, depending on the layer, so only the mean of many is a prediction. A state's shares are as the DFT code divides it among the atoms, and another division would give other shares.", "zero_of_the_shifts": "The blank only adds HfO₂ to HfO₂, which should shift nothing, yet its vacuum step lies 0.26 ± 0.05 V from that of the stack with no layer, for an unknown cause. So the zero of these shifts is unsure by about that much, and those from the blank were mostly more negative than the measured ones.", "threshold_shift_of_all_cells_V": {"mean": -0.335, "standard_error": 0.084, "cells": 124, "mean_from_the_stack_with_no_layer": -0.061}, "r2SCAN": {"vacuum_step_hafnia_less_silica_eV": -1.052, "slab_gap_eV": 2.599, "highest_filled_state_shares": {"O": 0.95, "Si": 0.0, "Hf": 0.04, "Mo": 0.0, "P": 0.0}, "lowest_empty_state_shares": {"O": 0.37, "Si": 0.0, "Hf": 0.05, "Mo": 0.57, "P": 0.01}, "threshold_shift_V": -0.54, "largest_force_left_eV_per_angstrom": 0.089, "dopants": {"Mo": {"effective_coordination_number": 3.82, "oxygen_bond_angstrom": 1.782, "share_of_its_oxygens_on_Si": 0.12, "share_of_its_oxygens_on_Hf": 0.65}, "P": {"effective_coordination_number": 3.85, "oxygen_bond_angstrom": 1.537, "share_of_its_oxygens_on_Si": 0.0, "share_of_its_oxygens_on_Hf": 0.73}}, "Si_O_Si_bridges": 47, "oxygens_on_one_Si": 2, "O_O_bonds": 0}, "structure_from_the_learned_potentials": {"cell_angstrom": [10.5, 10.5, 31.0], "elements": "O O O Si O O Si O O Si Si Si O O Si Si O Si O Si O Si Si Si O O Si O Si O O O Si Si O O Si O O Si O O Si O O O O O O O O O O Si O Si Si O O Si O O O O O O O O Si O O O O O O O Hf Hf Hf Hf Hf Hf O Hf O Hf O O O O Hf O Hf O O O Hf O O Hf O O O O O O Hf Hf O O O O Hf Hf O O O O O O O O O O Hf O O O O O Hf Hf Hf Hf O Hf O Hf O O O O O Hf O Mo O O Mo O O O O O O O O Mo P O P O P O O Mo O P O O O O O O", "tags": "100100001000001110111101111100100010100001000010111100110001100001110101211222212111111212221122221122111111212121212111212221212211222212121221111111111111111111111111111111", "positions_angstrom": [[1.365, 10.269, 12.916], [1.394, 6.51, 7.655], [8.62, 4.161, 5.398], [0.391, 6.576, 11.269], [8.257, 10.079, 8.938], [5.277, 7.773, 5.87], [3.845, 8.242, 6.438], [9.301, 0.424, 6.836], [5.063, 8.358, 10.384], [4.896, 7.31, 9.148], [1.675, 0.043, 9.024], [8.517, 4.153, 8.526], [9.757, 8.275, 7.569], [2.667, 0.768, 7.987], [8.401, 10.006, 10.569], [7.007, 2.265, 11.281], [5.664, 2.364, 12.202], [6.628, 7.547, 6.724], [4.226, 5.979, 9.836], [2.668, 0.195, 12.061], [4.042, 2.23, 10.136], [7.374, 7.597, 12.392], [4.367, 3.67, 6.441], [4.641, 8.31, 11.966], [9.955, 10.059, 11.074], [9.794, 5.518, 11.855], [8.324, 4.975, 11.42], [0.419, 7.877, 12.264], [2.022, 5.938, 6.273], [6.277, 7.185, 8.291], [7.919, 8.582, 11.216], [3.202, 4.806, 6.306], [3.911, 0.792, 6.976], [8.727, 9.536, 7.487], [6.541, 2.586, 9.749], [3.847, 7.892, 8.042], [0.062, 9.446, 12.454], [3.892, 2.138, 6.018], [4.679, 3.568, 8.03], [0.535, 7.675, 8.376], [0.061, 2.708, 6.567], [8.018, 3.426, 11.817], [7.195, 4.681, 6.068], [7.486, 8.92, 6.656], [1.434, 8.998, 8.62], [0.747, 5.16, 5.556], [9.455, 9.79, 13.648], [3.81, 9.864, 6.195], [10.493, 7.108, 9.796], [7.635, 0.768, 11.264], [5.972, 8.222, 12.877], [3.106, 1.703, 12.459], [7.202, 4.192, 7.606], [10.064, 4.243, 6.218], [7.197, 6.07, 11.851], [3.418, 5.716, 11.245], [5.148, 2.332, 8.958], [7.341, 6.294, 6.007], [0.371, 0.977, 8.822], [4.143, 2.678, 11.693], [2.266, 0.078, 10.508], [2.702, 7.331, 5.683], [9.688, 4.899, 7.669], [8.979, 2.593, 8.643], [5.714, 4.137, 5.59], [1.806, 5.806, 11.129], [3.803, 4.257, 11.841], [8.285, 5.005, 9.825], [9.943, 1.676, 7.691], [3.814, 6.941, 12.234], [5.21, 1.019, 7.972], [3.856, 9.646, 12.37], [9.987, 0.889, 25.602], [2.546, 2.043, 15.364], [9.057, 6.77, 21.299], [1.238, 3.282, 23.586], [2.991, 4.699, 24.067], [1.238, 2.036, 25.174], [8.244, 7.281, 25.177], [7.307, 3.386, 15.852], [6.49, 4.7, 24.067], [4.754, 2.085, 21.492], [6.54, 9.684, 22.008], [7.905, 3.581, 21.411], [7.993, 8.164, 19.433], [4.787, 8.873, 21.363], [3.854, 2.092, 18.111], [8.249, 8.53, 23.594], [9.897, 4.406, 21.91], [1.24, 5.81, 23.787], [9.991, 9.945, 24.08], [1.242, 8.531, 23.594], [1.373, 3.236, 21.498], [0.556, 2.892, 17.2], [9.994, 8.577, 25.556], [2.989, 8.579, 25.55], [8.239, 2.034, 25.172], [2.988, 3.332, 25.542], [2.156, 0.368, 17.83], [4.308, 0.078, 18.421], [9.988, 3.33, 25.547], [4.739, 0.561, 23.783], [9.996, 6.195, 18.666], [8.39, 7.413, 16.444], [6.428, 4.77, 21.997], [0.535, 4.025, 19.742], [4.495, 4.05, 18.292], [9.436, 3.688, 18.179], [4.741, 5.814, 23.779], [2.904, 4.612, 21.966], [6.487, 3.33, 25.538], [2.751, 1.966, 21.241], [2.988, 9.947, 24.076], [8.218, 8.742, 21.323], [2.994, 6.136, 25.595], [6.733, 2.066, 21.603], [8.242, 0.557, 23.788], [0.182, 0.879, 19.178], [1.145, 6.593, 20.828], [2.989, 9.789, 22.021], [2.989, 0.891, 25.598], [5.95, 4.108, 17.089], [1.237, 0.559, 23.789], [4.737, 3.287, 23.584], [6.489, 9.948, 24.075], [3.502, 7.346, 17.183], [6.491, 6.137, 25.594], [5.938, 7.237, 21.167], [8.245, 3.282, 23.586], [8.242, 5.81, 23.783], [7.898, 6.665, 18.272], [4.633, 5.726, 21.309], [4.738, 2.037, 25.168], [4.742, 7.283, 25.173], [9.99, 6.135, 25.599], [9.991, 4.697, 24.072], [10.14, 9.228, 21.902], [1.241, 7.282, 25.178], [4.198, 5.98, 19.226], [6.492, 8.579, 25.547], [3.38, 7.343, 21.539], [4.74, 8.536, 23.591], [6.487, 0.89, 25.596], [1.543, 8.514, 21.519], [8.475, 2.381, 17.035], [8.751, 6.259, 15.095], [7.547, 10.258, 16.054], [5.944, 6.939, 17.866], [2.246, 2.422, 16.96], [7.753, 4.846, 14.463], [6.064, 1.725, 15.667], [2.853, 4.129, 17.139], [4.747, 0.37, 20.347], [8.443, 1.915, 14.348], [0.018, 0.805, 15.708], [10.394, 5.961, 14.983], [8.816, 2.408, 19.751], [10.178, 5.76, 20.399], [9.586, 1.159, 20.284], [4.504, 8.566, 19.162], [4.485, 7.249, 18.256], [8.355, 7.43, 13.679], [0.915, 10.094, 18.477], [10.324, 1.658, 21.518], [1.548, 9.31, 19.634], [9.038, 0.447, 15.033], [0.01, 9.384, 17.584], [6.212, 0.47, 16.525], [4.968, 10.067, 16.457], [6.241, 0.762, 18.043], [8.591, 0.061, 20.401], [8.51, 4.939, 16.851], [8.173, 4.81, 19.607], [4.833, 3.678, 20.249]]}, "structure_after_r2SCAN": {"cell_angstrom": [10.5, 10.5, 31.0], "elements": "O O O Si O O Si O O Si Si Si O O Si Si O Si O Si O Si Si Si O O Si O Si O O O Si Si O O Si O O Si O O Si O O O O O O O O O O Si O Si Si O O Si O O O O O O O O Si O O O O O O O Hf Hf Hf Hf Hf Hf O Hf O Hf O O O O Hf O Hf O O O Hf O O Hf O O O O O O Hf Hf O O O O Hf Hf O O O O O O O O O O Hf O O O O O Hf Hf Hf Hf O Hf O Hf O O O O O Hf O Mo O O Mo O O O O O O O O Mo P O P O P O O Mo O P O O O O O O", "tags": "100100001000001110111101111100100010100001000010111100110001100001110101211222212111111212221122221122111111212121212111212221212211222212121221111111111111111111111111111111", "positions_angstrom": [[1.404, 10.259, 12.891], [1.394, 6.51, 7.655], [8.62, 4.161, 5.398], [0.412, 6.568, 11.258], [8.257, 10.079, 8.938], [5.277, 7.773, 5.87], [3.845, 8.242, 6.438], [9.301, 0.424, 6.836], [5.077, 8.359, 10.378], [4.896, 7.31, 9.148], [1.675, 0.043, 9.024], [8.517, 4.153, 8.526], [9.757, 8.275, 7.569], [2.667, 0.768, 7.987], [8.419, 9.999, 10.566], [7.021, 2.258, 11.27], [5.678, 2.351, 12.187], [6.628, 7.547, 6.724], [4.238, 5.976, 9.834], [2.704, 0.199, 12.047], [4.045, 2.24, 10.132], [7.412, 7.597, 12.404], [4.367, 3.67, 6.441], [4.675, 8.314, 11.967], [9.984, 10.05, 11.039], [9.818, 5.506, 11.836], [8.34, 4.97, 11.424], [0.442, 7.875, 12.241], [2.022, 5.938, 6.273], [6.277, 7.185, 8.291], [7.949, 8.574, 11.215], [3.202, 4.806, 6.306], [3.911, 0.792, 6.976], [8.727, 9.536, 7.487], [6.547, 2.579, 9.74], [3.847, 7.892, 8.042], [0.102, 9.447, 12.418], [3.892, 2.138, 6.018], [4.679, 3.568, 8.03], [0.535, 7.675, 8.376], [0.061, 2.708, 6.567], [8.03, 3.419, 11.809], [7.195, 4.681, 6.068], [7.486, 8.92, 6.656], [1.434, 8.998, 8.62], [0.747, 5.16, 5.556], [9.502, 9.819, 13.601], [3.81, 9.864, 6.195], [10.499, 7.094, 9.788], [7.657, 0.764, 11.264], [6.008, 8.225, 12.874], [3.116, 1.712, 12.444], [7.202, 4.192, 7.606], [10.064, 4.243, 6.218], [7.224, 6.067, 11.876], [3.439, 5.722, 11.249], [5.148, 2.332, 8.958], [7.341, 6.294, 6.007], [0.371, 0.977, 8.822], [4.159, 2.685, 11.688], [2.29, 0.072, 10.497], [2.702, 7.331, 5.683], [9.688, 4.899, 7.669], [8.979, 2.593, 8.643], [5.714, 4.137, 5.59], [1.829, 5.807, 11.123], [3.831, 4.264, 11.842], [8.277, 5.002, 9.826], [9.943, 1.676, 7.691], [3.84, 6.951, 12.228], [5.21, 1.019, 7.972], [3.905, 9.666, 12.352], [10.397, 0.934, 25.591], [2.907, 1.968, 15.331], [9.443, 6.818, 21.3], [1.648, 3.327, 23.575], [3.4, 4.744, 24.056], [1.648, 2.081, 25.163], [8.653, 7.326, 25.166], [7.675, 3.459, 15.88], [6.9, 4.745, 24.056], [5.136, 2.233, 21.5], [6.955, 9.726, 21.998], [8.31, 3.641, 21.391], [8.418, 8.218, 19.416], [5.195, 8.956, 21.363], [4.174, 2.219, 18.159], [8.659, 8.575, 23.584], [10.306, 4.465, 21.892], [1.649, 5.854, 23.776], [10.4, 9.99, 24.069], [1.651, 8.576, 23.583], [1.774, 3.3, 21.479], [0.961, 2.929, 17.168], [10.404, 8.622, 25.546], [3.399, 8.624, 25.539], [8.649, 2.079, 25.161], [3.397, 3.377, 25.531], [2.524, 0.461, 17.804], [4.614, 0.191, 18.494], [10.398, 3.375, 25.536], [5.148, 0.606, 23.772], [10.391, 6.299, 18.666], [8.723, 7.491, 16.435], [6.834, 4.824, 21.98], [0.937, 4.092, 19.717], [4.846, 4.18, 18.257], [9.846, 3.747, 18.162], [5.151, 5.858, 23.768], [3.327, 4.636, 21.956], [6.897, 3.376, 25.527], [3.136, 2.028, 21.185], [3.397, 9.992, 24.065], [8.634, 8.795, 21.305], [3.404, 6.182, 25.584], [7.107, 2.144, 21.572], [8.651, 0.602, 23.777], [0.559, 0.932, 19.157], [1.553, 6.658, 20.826], [3.39, 9.851, 22.016], [3.399, 0.936, 25.587], [6.39, 4.231, 17.182], [1.647, 0.604, 23.778], [5.146, 3.332, 23.573], [6.898, 9.993, 24.065], [3.906, 7.446, 17.142], [6.901, 6.182, 25.584], [6.332, 7.301, 21.102], [8.655, 3.327, 23.575], [8.652, 5.855, 23.772], [8.284, 6.725, 18.265], [5.036, 5.806, 21.285], [5.147, 2.082, 25.157], [5.152, 7.328, 25.163], [10.4, 6.18, 25.589], [10.4, 4.742, 24.061], [10.551, 9.279, 21.884], [1.651, 7.327, 25.167], [4.519, 6.084, 19.203], [6.902, 8.624, 25.536], [3.792, 7.407, 21.552], [5.15, 8.58, 23.58], [6.896, 0.935, 25.585], [1.955, 8.573, 21.51], [8.848, 2.453, 17.049], [9.015, 6.339, 15.068], [7.755, 10.342, 16.045], [6.322, 7.04, 17.907], [2.656, 2.494, 16.895], [8.048, 4.885, 14.463], [6.334, 1.871, 15.734], [3.318, 4.182, 16.924], [5.126, 0.467, 20.385], [8.68, 2.007, 14.351], [0.224, 0.759, 15.665], [10.655, 6.14, 14.814], [9.21, 2.462, 19.727], [10.582, 5.836, 20.383], [9.974, 1.218, 20.268], [4.853, 8.663, 19.16], [4.854, 7.352, 18.244], [8.409, 7.46, 13.68], [1.319, 10.16, 18.473], [10.712, 1.724, 21.499], [2.009, 9.424, 19.636], [9.224, 0.497, 14.997], [0.435, 9.392, 17.613], [6.459, 0.59, 16.556], [5.197, 10.227, 16.484], [6.548, 0.849, 18.074], [8.981, 0.124, 20.4], [8.953, 5.016, 16.808], [8.586, 4.862, 19.582], [5.221, 3.797, 20.204]]}, "run_times": ["melt and quench of 2 cells with the learned potential PET-MAD, 64 runs (174 atoms): 2,265 to 5,448 s each on 4 vCPUs (AMD EPYC, Intel Xeon).", "r²SCAN relaxation, 127 runs (174 atoms): 117 to 1,138 s each on 16 vCPUs (AMD EPYC, Intel Xeon).", "HSE06 single point, 4 runs (174 atoms): 547 to 857 s each on 16 vCPUs (AMD EPYC)."]}